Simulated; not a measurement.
{"formula": "EuGa4", "space_group": "I4/mmm", "property": "orbital make-up of the electronic states", "method": {"name": "r²SCAN, with Löwdin's projections of the states", "program": "our DFT code", "known_error": "In our tests on 61 crystals, our DFT code and VASP agreed within 0.05 eV on a centre and 1 point on a share nine times in ten, but another choice of orbitals often changes a share by 10 to 60% of itself, and typically moves a centre by 0.1 eV, or by 0.3 for an early metal's d and 0.7 for a metal's p."}, "notes": ["Our DFT code projects the states on free atoms' orbitals, made orthogonal by Löwdin's method, and our own script averages over energy, so counts and shares are approximate.", "A shell's centre is the mean energy of the middle 80% of its filled states, over all its element's atoms, and its marks are the means around their 10% and 90% points. Its count includes its share of the bonds, so a formally empty shell has one too.", "Energies are from the Fermi level, and states are counted down to −12 eV, or −17 for Eu 5d, Ga 4s and Ga 4p. A shell may have gaps between its marks, so its centre is a mean and needn't be a level. Weight in a distant band can pull a mark far out, and the centre too.", "Densities of states are of both spins, and are converged to about 5%, except beside narrow peaks and in dips. Those at the Fermi level are averaged over about 0.1 eV, so beside a steep edge they take in its tail.", "The rest of the states lies in shells that aren't named, such as most elements' outer s, or in no orbital, as between the atoms. Most metals' empty p shells aren't projected on, so their neighbours' counts and shares take in part of that weight.", "The d shell of Eu is wide enough to take in part of the neighbours' states, so its weight in the filled states and at the Fermi level can be too high.", "These states are calculated without spin–orbit coupling, which would split Eu 4f.", "The remaining notes are on the crystal's structure and ground state.", "r²SCAN puts Eu's filled 4f levels too high, which narrows the gap of a compound of divalent Eu or closes it, and its volume can be 5% too small.", "r²SCAN can choose the wrong magnetic order in a metal."], "caution": "The crystal's structure or ground state is in some doubt; see the notes after the results.", "structure": {"cell": {"a": 4.377, "c": 10.53}, "sites": [["Eu", "2a", 0, 0, 0], ["Ga", "4d", 0, 0.5, 0.25], ["Ga", "4e", 0, 0, 0.383]], "relaxed_in": "r²SCAN", "starting_structure": "a measured one from the Crystallography Open Database"}, "values": {"filled_shells": {"Eu 5d": {"electrons_per_atom": 1.6, "centre_eV": -3.52, "lower_mark_eV": -8.7, "upper_mark_eV": -0.7}, "Eu 4f": {"electrons_per_atom": 6.9, "centre_eV": -0.51, "lower_mark_eV": -0.7, "upper_mark_eV": -0.4}, "Ga 4s": {"electrons_per_atom": 1.0, "centre_eV": -6.89, "lower_mark_eV": -10.3, "upper_mark_eV": -2.5}, "Ga 4p": {"electrons_per_atom": 2.1, "centre_eV": -3.73, "lower_mark_eV": -8.6, "upper_mark_eV": -1.0}}, "states_at_the_fermi_level_per_eV_per_atom": 0.27, "mean_states_per_eV_per_atom_in_ranges_from_the_fermi_level": {"−1.5 to 0 eV": 1.18, "−0.3 to 0 eV": 0.33, "0 to 0.3 eV": 0.23, "0 to 1.5 eV": 0.39}, "shares_at_the_fermi_level_percent": {"Ga 4p": 47, "Eu 4f": 26, "Eu 5d": 13, "Ga 4s": 13, "the rest": 2}, "states_at_the_fermi_level_per_eV_per_atom_of_its_element": {"Eu 5d": 0.17, "Eu 4f": 0.34, "Ga 4s": 0.042, "Ga 4p": 0.16}}, "ground_state": {"method": "r²SCAN", "program": "our DFT code", "energy_above_hull_meV_per_atom": 0, "magnetic_order": "ferromagnetic", "kind_of_order_is_decided_in_this_method": false}, "notes_on_the_results": {"notes": ["Within 1.5 eV of the Fermi level the density of states, per eV and atom and averaged over about 0.1 eV, is highest (5.94) at −0.50 eV. It stays above half of that from −0.62 to −0.43 eV. Within 1.5 eV of the Fermi level it is lowest (0.22) at +0.10 eV.", "The remaining notes are on the crystal's structure and ground state.", "Learned potentials relaxed some other structures of this formula and put them higher, and DFT didn't calculate them, so one may still be lower.", "The magnetic order is undecided, since the lowest states are too close to rank with confidence."]}, "run_times": {"this_property": ["Our DFT code, r²SCAN single point with density of states (5 atoms, 9×9×9 k-mesh, 16×16×16 k-mesh for the density of states, spin-polarised): 21 s on 16 vCPUs (AMD EPYC)."]}}